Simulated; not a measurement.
{"formula": "YbTe", "space_group": "Fm-3m", "property": "relaxed structure and ground state", "method": {"name": "optB88-vdW", "program": "VASP 6.6.1", "in_general": "The crystal is relaxed with density functional theory in VASP, a plane-wave PAW code, using optB88-vdW, a nonlocal van der Waals functional, with spin. DFT starts from a learned potential's guess (PET-MAD or PET-OMat) where that lies near the starting structure, and from the starting structure too where the guess goes far. A few collinear magnetic orders are tried wherever a moment survives, and the relaxation keeps the starting symmetry unless such an order lowers it. All this is at 0 K, for perfectly ordered crystals, without zero-point energy, spin–orbit coupling or a Hubbard U. VASP gives the energies, forces and stresses, and our own optimiser moves the atoms and the cell, with the stress corrected for the finite cutoff."}, "caution": "Some of these results are doubtful; see the notes after them.", "structure": {"cell": {"a": 6.274}, "sites": [["Yb", "4a", 0, 0, 0], ["Te", "4b", 0.5, 0.5, 0.5]], "relaxed_in": "optB88-vdW", "starting_structure": "a measured one from the Crystallography Open Database", "before_relaxation": {"space_group": "Fm-3m", "cell": {"a": 6.366}, "sites": [["Yb", "4a", 0, 0, 0], ["Te", "4b", 0.5, 0.5, 0.5]]}}, "values": {"volume_Å3_per_atom": 30.88, "density_g_per_cm3": 8.08, "formation_energy_eV_per_atom": -1.588, "band_gap_eV": 0.0, "magnetic_order": "none"}, "measured": ["Measured at an unlisted temperature: a = 6.366 Å (Colloques Internationaux du Centre National de la Recherche Scientifique 157, 397, 1967; COD 1540129). The relaxed volume is 4.3% smaller."], "notes_on_the_results": {"notes": ["Relaxed YbTe: space group Fm-3m, 2 atoms in the primitive cell, 30.88 Å³ per atom, 8.08 g/cm³", "Neighbours: Yb has 6 Te at 3.14 Å [YbTe₆ octahedron]. Te has 6 Yb at 3.14 Å.", "Formation energy: −1.588 eV per atom, from fcc Yb (space group Fm-3m) and trigonal Te (space group P3_121).", "Magnetism: no moments. No lower state came from starting with parallel spins.", "Band gap (optB88-vdW): none, as the valence and conduction bands overlap, by at least 0.17 eV. The density of states at the Fermi level, averaged over about 0.1 eV, is 0.40 per eV per atom. But optB88-vdW puts ytterbium's filled 4f states too high, which often closes a gap. The electrons here nearly fill whole bands, so the real crystal may well be a semiconductor."], "on_the_method": {"caveats": ["The density of states at the Fermi level, averaged over about 0.1 eV, is 0.40 per eV per atom. But optB88-vdW puts ytterbium's filled 4f states too high, which often closes a gap."]}}, "run_times": {"this_calculation": ["VASP, optB88-vdW single point, 3 runs (2 atoms, light settings): from 26 s (9×9×9 k-mesh) to 39 s (9×9×9 k-mesh, spin-polarised) on 16 vCPUs, summing to 93 s.", "The learned potential PET-OMat, finite-difference Hessian to precondition DFT's relaxation, 2 runs (2 atoms): 7 to 8 s each on 4 vCPUs (AMD EPYC).", "VASP, optB88-vdW relaxation, 2 runs (2 atoms): 74 s (9×9×9 k-mesh, 5 steps) and 90 s (12×12×12 k-mesh, 4 steps) on 16 vCPUs.", "VASP, optB88-vdW single point with band energies (2 atoms, 9×9×9 k-mesh, bands at 72 k-points): 42 s on 16 vCPUs (AMD EPYC).", "Together these used 81 vCPU-minutes."]}}